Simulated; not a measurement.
{"formula": "Hf4FeAl", "space_group": "P4/mcc", "property": "plasma frequency and Fermi velocity", "method": {"name": "r²SCAN", "program": "The DFT code and BoltzTraP2 26.3.1", "known_error": "In our tests on 28 metals, its plasma frequencies missed the measured ones by 13% in the median and were mostly too high, most of all in the magnets Fe and FeSn, at 1.7 and 2.6 times the measured."}, "notes": ["BoltzTraP2 interpolated the bands from 1440 irreducible k-points. The sums over the Fermi surface are at 300 K, without spin–orbit coupling. The plasma frequency is Drude's, unscreened. All electrons are taken to have one mean free path λ, which isn't calculated. Correlations that make electrons heavier are left out.", "The remaining notes are on the crystal's structure and ground state.", "r²SCAN puts the magnetic metals Cr, Fe and Co too low in energy beside many of their compounds, so one that has been made can seem unstable, most of all where that element is among its competing phases."], "structure": {"cell": {"a": 6.481, "c": 5.554}, "sites": [["Hf", "8m", 0.1505, 0.31, 0], ["Fe", "2a", 0, 0, 0.25], ["Al", "2c", 0.5, 0.5, 0.25]], "relaxed_in": "r²SCAN", "starting_structure": "a calculated one from the Alexandria database"}, "values": {"plasma_frequency_eV": 2.51, "rms_fermi_velocity_1e5_m_per_s": 2.64, "resistivity_times_mean_free_path_1e-16_ohm_m2": 23.0, "lowest_plasma_frequency_eV": 2.1, "highest_plasma_frequency_eV": 3.17, "resistivity_times_mean_free_path_along_best_axis_1e-16_ohm_m2": 16.2, "resistivity_times_mean_free_path_along_worst_axis_1e-16_ohm_m2": 29.2}, "ground_state": {"method": "r²SCAN", "program": "dft", "energy_above_hull_meV_per_atom": 84, "magnetic_order": "none"}, "notes_on_the_results": {"notes": ["The plasma frequency is 2.10 eV in the ab plane and 3.17 along c, with a root mean square of 2.51. On their own k-mesh, these sums have 0.67 states per eV and atom at the Fermi level.", "The resistivity times λ is 29.2 × 10⁻¹⁶ Ω m² in the ab plane and 16.2 along c, with a harmonic mean of 23.0."]}, "run_times": {"this_property": ["r²SCAN single point with band energies (12 atoms, 180 k-points, bands at 42 k-points): 56 s on 4 vCPUs (Intel Xeon).", "r²SCAN single point with band energies, 9 runs (12 atoms, 180 k-points): from 18 s (bands at 231 k-points) to 71 s (bands at 320 k-points) on 16 vCPUs, summing to 6.7 min.", "BoltzTraP2, band interpolation and Boltzmann transport, 5 runs (12 atoms, 11 bands): from 5 s (42 irreducible k-points) to 26 s (1,440 irreducible k-points) on 4 vCPUs (AMD EPYC), summing to 52 s.", "Together these used 1.9 vCPU-hours."]}}